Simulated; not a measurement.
{"formula": "Mn2Zn", "space_group": "I4/mmm", "property": "relaxed structure and formation energy", "method": {"name": "r²SCAN", "program": "dft", "known_error": "On magnetic metals in our tests, it missed measured formation enthalpies by 0.08 eV per atom and volumes by 2% on average. Its competing phases and elements may have used any of our builds. Put on one zero, their energies agreed within 0.13 meV per atom in nine of ten, but about one magnetic run in fifty ended in another state."}, "notes": ["A learned potential took the relaxation's first steps, and DFT finished it. No distortion of lower symmetry was looked for, except any that an order of spins or orbitals brings, so the crystal may be unstable against one.", "The hull is built from a list of measured and predicted phases of these elements, in the same method. Most of those were relaxed by a learned potential and then loosely by DFT, which in a few left the potential's cell as it was.", "In our tests the cohesive energies of 22 transition metals missed by 0.4 eV per atom on average, and a compound carries its elements' errors in proportion.", "The states at the Fermi level are averaged over about 0.1 eV.", "The formation energy is relative to antiferromagnetic δ-Mn (lower in r²SCAN than its usual form) and hcp Zn.", "Our list of phases has no other structure of this formula, so none was compared.", "r²SCAN can give a metal moments that are too large, or that the real one lacks, and can choose the wrong order.", "r²SCAN's large moments on Mn made several metals' volumes over 5% too large in our tests."], "values": {"formation_energy_eV_per_atom": -0.093, "energy_above_hull_meV_per_atom": 0, "cohesive_energy_eV_per_atom": 2.74, "band_gap_eV": 0.0, "states_at_fermi_level_per_eV_per_atom": 0.63, "unenhanced_sommerfeld_coefficient_mJ_per_K2_per_mol_of_atoms": 1.48, "density_g_per_cm3": 6.8, "volume_Å3_per_atom": 14.26, "magnetic_order": "antiferromagnetic", "kind_of_order_is_decided_in_this_method": true, "net_moment_μB_per_formula_unit": 0.0, "dimensions_of_bonding": 3, "is_polar": false, "nearest_neighbours_Å": {"Mn–Mn": 2.64, "Mn–Zn": 2.65}, "neighbours": {"Mn": "9 Mn (4 at 2.64, 1 at 2.97 and 4 at 3.11 Å) and 5 Zn (4 at 2.65 and 1 at 2.95 Å)", "Zn": "10 Mn (8 at 2.65 and 2 at 2.95 Å) and 4 Zn at 3.11 Å"}, "lowest_mixture_of_other_formulas": [{"formula": "Mn3Zn2", "space_group": "P4/mmm", "share_of_atoms": 0.556, "formation_energy_eV_per_atom": -0.098, "structure_is_from": "our own calculations"}, {"formula": "Mn3Zn", "space_group": "P4/mmm", "share_of_atoms": 0.444, "formation_energy_eV_per_atom": -0.065, "structure_is_from": "our own calculations"}], "energy_above_that_mixture_meV_per_atom": -10}, "structure": {"cell": {"a": 3.108, "c": 8.862}, "sites": [["Mn", "4e", 0, 0, 0.3323], ["Zn", "2a", 0, 0, 0]], "relaxed_in": "r²SCAN", "before_relaxation": {"source": "a calculated one from the Alexandria database", "space_group": "I4/mmm", "cell": {"a": 2.778, "c": 9.177}, "sites": [["Mn", "4e", 0, 0, 0.3161], ["Zn", "2a", 0, 0, 0]]}}, "run_times": {"relaxation_and_ground_state": ["The learned potential PET-OMat, first guess at the structure, which DFT may not use (3 atoms): 9 s on 4 vCPUs (AMD EPYC).", "r²SCAN single point, 37 runs: from 5 s (3 atoms, 972 k-points, light settings) to 25 s (12 atoms, 288 k-points, spin-polarised, light settings) on 4 vCPUs (Intel Xeon), summing to 7.9 min.", "r²SCAN relaxation, 6 runs: from 11 s (3 atoms, 1,125 k-points, 7 steps) to 42 s (3 atoms, 1,125 k-points, spin-polarised, 10 steps) on 4 vCPUs (Intel Xeon), summing to 2.6 min.", "r²SCAN relaxation, 14 runs: from 6 s (6 atoms, 480 k-points, spin-polarised, 4 steps) to 55 s (12 atoms, 320 k-points, spin-polarised, 12 steps) on 16 vCPUs, summing to 4.1 min.", "r²SCAN single point with band energies (6 atoms, 968 k-points, bands at 234 k-points, spin-polarised): 11 s on 16 vCPUs (Intel Xeon).", "Together these used 1.8 vCPU-hours."]}}